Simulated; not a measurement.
{"formula": "Ir6Zn5Ge", "space_group": "Cmmm", "property": "relaxed structure and formation energy", "method": {"name": "r²SCAN", "program": "our DFT code", "known_error": "On alloys and other crystals with few anions or none in our tests, it missed measured formation enthalpies by 0.05 eV per atom and volumes by 1.5% on average. Its competing phases and elements may have used any of our builds. Put on one zero, their energies agreed within 0.13 meV per atom in nine of ten, but about one magnetic run in fifty ended in another state."}, "notes": ["A learned potential took the relaxation's first steps, and DFT finished it. No distortion of lower symmetry was looked for, except any that an order of spins or orbitals brings, so the crystal may be unstable against one.", "The values with spin–orbit coupling rest on a further run, with no atom moved. All the others leave it out. In our tests on six compounds, our DFT code and VASP differed by 0.01 eV per atom on average in the coupling's effect on the formation energy.", "The hull is built from a list of measured and predicted phases of these elements, in the same method. Most of those were relaxed by a learned potential and then loosely by DFT, which in a few left the potential's cell as it was.", "In our tests the cohesive energies of 22 transition metals missed by 0.4 eV per atom on average, and a compound carries its elements' errors in proportion.", "The states at the Fermi level are averaged over about 0.1 eV.", "A label such as Ir1 counts that element's sites, in the structure's order.", "The formation energy is relative to fcc Ir, hcp Zn and diamond Ge.", "Our list of phases has no other structure of this formula, so none was compared."], "structure": {"cell": {"a": 4.249, "b": 12.755, "c": 6.01}, "sites": [["Ir", "4k", 0, 0, 0.2574], ["Ir", "8n", 0, 0.3373, 0.2513], ["Zn", "2b", 0.5, 0, 0], ["Zn", "4i", 0, 0.1674, 0], ["Zn", "4j", 0, 0.1727, 0.5], ["Ge", "2c", 0.5, 0, 0.5]], "relaxed_in": "r²SCAN", "before_relaxation": {"source": "a calculated one from the Alexandria database", "space_group": "Cmmm", "cell": {"a": 4.286, "b": 12.879, "c": 6.103}, "sites": [["Ir", "4k", 0, 0, 0.2586], ["Ir", "8n", 0, 0.3372, 0.2512], ["Zn", "2b", 0.5, 0, 0], ["Zn", "4i", 0, 0.1669, 0], ["Zn", "4j", 0, 0.1726, 0.5], ["Ge", "2c", 0.5, 0, 0.5]]}}, "values": {"formation_energy_eV_per_atom": -0.251, "energy_above_hull_meV_per_atom": 8, "cohesive_energy_eV_per_atom": 4.75, "band_gap_eV": 0.0, "states_at_fermi_level_per_eV_per_atom": 0.3, "unenhanced_sommerfeld_coefficient_mJ_per_K2_per_mol_of_atoms": 0.71, "density_g_per_cm3": 15.83, "volume_Å3_per_atom": 13.57, "magnetic_order": "none", "formation_energy_with_spin_orbit_eV_per_atom": -0.227, "band_gap_with_spin_orbit_eV": 0.0, "states_at_fermi_level_with_spin_orbit_per_eV_per_atom": 0.35, "dimensions_of_bonding": 3, "is_polar": false, "nearest_neighbours_Å": {"Ir–Ge": 2.56, "Ir–Zn": 2.57}, "neighbours": {"Ir1": "2 Ge at 2.58 Å, 6 Zn (2 at 2.63 and 4 at 2.64 Å) and 6 Ir (1 at 2.92, 4 at 2.97 and 1 at 3.09 Å)", "Ir2": "1 Ge at 2.56 Å, 7 Zn at 2.57 to 2.64 Å and 6 Ir at 2.97 to 3.08 Å", "Zn1": "8 Ir (4 at 2.57 and 4 at 2.63 Å), 2 Ge at 3.01 Å and 4 Zn at 3.01 Å", "Zn2": "8 Ir (4 at 2.61 and 4 at 2.64 Å) and 6 Zn (2 at 2.99 and 4 at 3.01 Å)", "Zn3": "8 Ir (2 at 2.58, 4 at 2.60 and 2 at 2.64 Å) and 4 Zn (2 at 2.90 and 2 at 3.01 Å)", "Ge": "8 Ir (4 at 2.56 and 4 at 2.58 Å) and 6 Zn (2 at 3.01 and 4 at 3.06 Å)"}, "lowest_mixture_of_other_formulas": [{"formula": "IrZn", "space_group": "C2/m", "share_of_atoms": 0.5, "formation_energy_eV_per_atom": -0.24, "structure_is_from": "OQMD"}, {"formula": "Ir3Zn2Ge", "space_group": "C2/m", "share_of_atoms": 0.5, "formation_energy_eV_per_atom": -0.279, "structure_is_from": "our own calculations"}], "energy_above_that_mixture_meV_per_atom": 8}, "notes_on_the_results": {"notes": ["The relaxed crystal is itself among the listed phases, one from Alexandria.", "No lower state came from starting with parallel spins."]}, "run_times": {"relaxation_and_ground_state": ["The learned potential PET-MAD, first guess at the structure, which DFT may not use (12 atoms): 13 s on 4 vCPUs (AMD EPYC).", "Our DFT code, r²SCAN single point, 5 runs (12 atoms): from 12 s (192 k-points, light settings) to 36 s (540 k-points) on 4 vCPUs (AMD EPYC), summing to 1.8 min.", "Our DFT code, r²SCAN relaxation (12 atoms, 216 k-points, 4 steps): 11 s on 16 vCPUs (AMD EPYC).", "Our DFT code, r²SCAN single point with band energies (12 atoms, 270 k-points, bands at 220 k-points): 15 s on 16 vCPUs (AMD EPYC).", "Our DFT code, r²SCAN single point with density of states (12 atoms, 144 k-points, 1,152-point k-mesh for the density of states): 14 s on 16 vCPUs (AMD EPYC).", "Our DFT code, r²SCAN+SOC single point with density of states (12 atoms, 144 k-points, 1,152-point k-mesh for the density of states): 44 s on 16 vCPUs (AMD EPYC).", "Together these used 30 vCPU-minutes."]}}